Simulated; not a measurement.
{"formula": "AgZn3Al", "space_group": "Cm", "property": "plasma frequency and Fermi velocity", "method": {"name": "r²SCAN", "program": "The DFT code and BoltzTraP2 26.3.1", "known_error": "In our tests on 28 metals, its plasma frequencies missed the measured ones by 13% in the median and were mostly too high, most of all in the magnets Fe and FeSn, at 1.7 and 2.6 times the measured."}, "notes": ["BoltzTraP2 interpolated the bands from 6402 irreducible k-points. The sums over the Fermi surface are at 300 K, without spin–orbit coupling. The plasma frequency is Drude's, unscreened. All electrons are taken to have one mean free path λ, which isn't calculated. Correlations that make electrons heavier are left out."], "values": {"plasma_frequency_eV": 7.91, "rms_fermi_velocity_1e5_m_per_s": 12.0, "resistivity_times_mean_free_path_1e-16_ohm_m2": 10.0, "lowest_plasma_frequency_eV": 6.89, "highest_plasma_frequency_eV": 8.54, "resistivity_times_mean_free_path_along_best_axis_1e-16_ohm_m2": 8.69, "resistivity_times_mean_free_path_along_worst_axis_1e-16_ohm_m2": 12.3}, "structure": {"cell": {"a": 13.956, "b": 2.926, "c": 3.844, "beta": 105.03}, "sites": [["Ag", "2a", 0, 0, 0], ["Zn", "2a", 0.201, 0, 0.2031], ["Zn", "2a", 0.3971, 0, 0.3977], ["Zn", "2a", 0.6033, 0, 0.6025], ["Al", "2a", 0.7986, 0, 0.7996]], "relaxed_in": "r²SCAN", "starting_structure": "a calculated one from the Alexandria database"}, "ground_state": {"method": "r²SCAN", "program": "dft", "energy_above_hull_meV_per_atom": 40, "magnetic_order": "none"}, "notes_on_the_results": {"notes": ["The plasma frequency is 8.54 eV at 3° from the normal to the ab plane, 8.21 along b and 6.89 at 3° from a, with a root mean square of 7.91. On their own k-mesh, these sums have 0.25 states per eV and atom at the Fermi level.", "The resistivity times λ is 8.69 × 10⁻¹⁶ Ω m² at 2° from the normal to the ab plane, 9.67 along b and 12.3 at 2° from a, with a harmonic mean of 10.0.", "The remaining notes are on the crystal's structure and ground state.", "The crystal's relaxation began in space group P1 with 5 atoms in the primitive cell, and ended within 0.03 Å of the higher symmetry of space group Cm."]}, "run_times": {"this_property": ["r²SCAN single point with band energies, 4 runs (5 atoms, 675 k-points): from 26 s to 29 s (both of those: bands at 320 k-points) on 4 vCPUs (AMD EPYC), summing to 1.8 min.", "r²SCAN single point with band energies, 8 runs (5 atoms, 675 k-points): from 10 s (bands at 714 k-points) to 15 s (bands at 1,280 k-points) on 16 vCPUs (AMD EPYC), summing to 1.8 min.", "BoltzTraP2, band interpolation and Boltzmann transport, 3 runs (5 atoms, 5 bands): from 12 s (264 irreducible k-points) to 35 s (1,990 irreducible k-points) on 4 vCPUs (AMD EPYC), summing to 64 s.", "BoltzTraP2, band interpolation and Boltzmann transport (5 atoms, 5 bands, 6,402 irreducible k-points): 96 s on 32 vCPUs (AMD EPYC).", "Together these used 91 vCPU-minutes."]}}